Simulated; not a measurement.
{"material": "amorphous Al₈₀Sc₂₀ oxynitride with 35% N", "nominal_atomic_percent": {"Al": 35.14, "N": 19.63, "O": 36.45, "Sc": 8.79}, "how_its_cells_were_made": "The learned potential PET-MAD-S 1.6 cooled 6 melts of about 99 atoms (starting temperature 3400 to 3900 K) at 75 to 86 K/ps, with its pressure corrected to DFT's, to 45% of their starting temperature, and then to 300 K in a few ps. VASP, in r²SCAN+rVV10 without spin, then relaxed each glass's atoms and volume at 0 K. Springs kept the hot anions from pairing. So fast a quench leaves more disorder than a real glass has, and the composition may really crystallise or unmix.", "cell": "Number 4 of 6. One cell's values scatter about the glass's.", "atoms_in_the_cell": {"Al": 35, "N": 20, "O": 36, "Sc": 9}, "structure": {"method": "A learned potential's quench, last relaxed in r²SCAN+rVV10 by our DFT code.", "cubic_cell_side_angstrom": 10.447, "positions_angstrom": {"Al": [[1.95, 6.51, 6.85], [2.94, 6.42, 9.87], [5.85, 5.17, 1.22], [6.65, 7.05, 3.7], [2.07, 2.29, 2.96], [2.03, 9.83, 2.74], [8.9, 5.68, 1.81], [0.97, 8.76, 9.31], [1.7, 0.85, 7.58], [0.91, 7.04, 1.58], [4.65, 0.45, 8.55], [3.9, 0.43, 5.44], [7.38, 4.29, 3.81], [7.32, 7.03, 7.05], [9.94, 3.14, 3.17], [9.61, 8.32, 3.65], [5.79, 7.62, 9.79], [8.78, 4.18, 7.48], [1.0, 4.28, 0.96], [9.1, 8.4, 0.28], [3.22, 3.91, 7.98], [0.93, 3.31, 5.92], [4.59, 7.8, 5.13], [7.29, 1.39, 3.42], [0.76, 0.36, 4.8], [4.74, 3.13, 3.31], [3.59, 9.55, 10.33], [7.23, 9.33, 1.96], [4.61, 0.52, 1.75], [1.2, 1.37, 0.09], [5.27, 5.12, 5.65], [3.95, 7.61, 1.96], [9.92, 8.67, 6.96], [3.79, 2.79, 0.54], [9.95, 0.47, 1.97]], "N": [[4.65, 6.65, 0.49], [6.26, 0.3, 2.39], [6.12, 6.81, 5.53], [7.11, 5.66, 2.58], [3.71, 1.94, 2.4], [4.08, 0.95, 10.27], [7.97, 8.9, 6.97], [0.24, 9.77, 3.34], [1.26, 5.12, 5.7], [1.36, 5.88, 0.2], [6.31, 6.55, 8.47], [7.55, 1.11, 5.25], [9.68, 4.0, 1.48], [0.85, 2.23, 4.36], [0.8, 7.61, 7.82], [0.32, 0.08, 6.58], [7.73, 8.51, 3.57], [3.52, 9.39, 1.71], [8.86, 5.94, 7.03], [10.07, 6.69, 2.87]], "O": [[4.68, 4.13, 6.99], [3.39, 0.43, 7.21], [10.03, 7.92, 5.33], [3.14, 6.99, 5.59], [8.82, 9.74, 1.37], [9.5, 8.89, 9.09], [9.77, 3.04, 6.6], [4.93, 9.47, 5.42], [9.0, 6.63, 0.28], [9.65, 4.18, 9.05], [4.95, 7.53, 3.37], [6.07, 0.8, 7.68], [1.69, 4.04, 2.65], [4.23, 4.63, 4.26], [9.08, 4.27, 4.18], [2.77, 5.63, 8.22], [6.69, 4.16, 5.38], [2.39, 7.08, 2.6], [1.48, 0.16, 9.24], [5.06, 9.23, 9.24], [6.9, 4.23, 0.11], [7.29, 3.36, 7.84], [6.52, 2.94, 3.12], [0.52, 8.52, 0.64], [4.59, 4.06, 1.64], [4.64, 1.96, 5.01], [4.17, 3.65, 9.43], [8.97, 1.66, 2.87], [2.53, 10.42, 4.41], [7.09, 8.51, 0.28], [8.51, 1.09, 8.72], [9.96, 1.46, 0.4], [2.69, 8.21, 9.65], [1.98, 2.7, 7.34], [1.4, 0.91, 1.84], [1.94, 2.95, 0.17]], "Sc": [[9.85, 5.93, 5.18], [2.44, 5.54, 3.98], [6.18, 2.36, 6.31], [6.99, 9.6, 5.31], [5.98, 4.56, 8.78], [7.49, 9.91, 8.75], [10.03, 6.18, 9.01], [8.98, 1.22, 6.82], [8.66, 2.98, 10.3]]}}, "density": {"method": "The volume that VASP's r²SCAN+rVV10 gave after the learned potential's quench.", "known_error": "It was 4% from the measured density (root mean square) in 45 oxide glasses and dense films.", "g_per_cm3": 3.21}, "thermal_conductivity": {"method": "Calculated by the harmonic theory of Allen and Feldman, in r²SCAN+rVV10 without spin, by our plane-wave PAW DFT code. That relaxed the cell's atoms again at its volume, to 0.003 eV/Å, and found its force constants by perturbation theory, at 500 eV and Γ. They were interpolated to 4×4×4 wavevectors, with the long-ranged forces of the Born charges. A mode's diffusivity sums its couplings to the others by the heat flux, and we gave that sum's delta function a Gaussian's standard deviation of 1.5 meV, which is four spacings of the lower half of the modes. The modes have Bose–Einstein statistics, and the structure is frozen at every temperature. Anharmonicity, the long free paths of sound waves, any electrons' heat and a film's interfaces are left out.", "known_error": "It usually reads low, and it failed its check on films. For about 55 bulk oxide glasses at room temperature, it gave a median 0.8 of the measured value, and 0.65 to 1.1 for eight in ten. About a quarter of those were measured as diffusivities, which we multiplied by our own heat capacities. For 19 oxide and nitride films the median was 0.8 too, but that range was 0.5 to 1.6, and it predicted the changes between one laboratory's films no better than assuming none. In–Zn and In–Ga–Zn oxides read 0.45 to 0.75, and no oxide of Hf or Zr could be checked. Other temperatures are nearly unchecked, and the cold values can be much lower still, as Si₃N₄'s was at 100 K.", "at_300_k_w_per_m_k": 1.4, "along_x_y_and_z_at_300_k_w_per_m_k": [1.39, 1.42, 1.39], "by_temperature_w_per_m_k": {"100 K": 0.552, "150 K": 0.869, "200 K": 1.11, "250 K": 1.28, "300 K": 1.4, "400 K": 1.56, "500 K": 1.65, "600 K": 1.7}}, "dielectric_response": {"method": "Perturbation theory in r²SCAN+rVV10 by our DFT code, on a shifted 2×2×2 mesh, with the ions' part from the harmonic modes at Γ. One soft mode can dominate that part in a cell.", "known_error": "These weren't themselves checked against measurements. In 356 oxide cells both constants were a median 2% above those of a method in VASP, whose static constant erred by about 25% against measured oxides. That one was 1.6 to 1.8 times too high for five of nine films with much La or Zr, and only 0.4 to 0.6 of the four highest measured constants, those of Nb₂O₅, SrTa₂O₆, LaLuO₃ and a bismuth borate.", "electronic_dielectric_constant": 3.74, "static_dielectric_constant": 11.1, "mean_born_charges_e": {"Al": 2.68, "N": -2.42, "O": -2.11, "Sc": 3.41}}, "run_times": ["r²SCAN+rVV10 relaxation, perturbation theory with a field and Allen–Feldman sums in our DFT code (100 atoms): 367 s on 16 vCPUs (AMD EPYC)."]}